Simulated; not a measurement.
{"material": "amorphous SiO₂/largely crystalline HfO₂ with an oxide layer of 50% Tb and 50% Zr", "family": "dipole layers between amorphous silica and largely crystalline hafnia", "design": {"dopant": "Zr", "codopant": "Tb", "share": 50}, "added_cations_1e14_per_cm2": {"Tb": 3.63, "Zr": 3.63}, "method": "Learned potentials made this structure. NEP89 quenched the two films, and PET-MAD relaxed them, and then, with every mass set to 25 u, melted the middle of the stack at 5000 K, held it at 3200 K for 4.5 ps, cooled it to 1400 K in 9 ps and then to 100 K, and relaxed it. r²SCAN in our DFT code at 500 eV (PAW, Γ point, dipole correction) then relaxed it for up to 12 steps, towards 0.12 eV/Å. Atoms tagged 0 stayed where the potentials put them, and those tagged 2 moved as one body. The undoped stacks' and crystalline oxides' values were calculated beforehand in our DFT code, with the same PAW files. A threshold shift is the vacuum step of a blank, which is the same stack with a layer of HfO₂, less this stack's. The learned potential is poor for open 4f shells, so it melted Y in place of Tb, and only the DFT relaxation tells the two apart. There Tb is trivalent, with its 4f electrons held in the core, so their levels are left out of the gap.", "check_against_measurements": "This method missed its check: for six elements, differences between mean shifts were 0.32 V off, where 0.25 was allowed and predicting no change gives 0.44. That supports a large change's direction, and not its size. The other quantities are unchecked. No measured shift was compared for Tb. No measured shift was compared for Zr.", "limits": "There is no silicon channel, gate metal or fixed charge, and the layer was put at the interface by hand. The potentials have no explicit long-range electrostatics. PET-MAD's energies favour large dipoles more than r²SCAN's do, so it probably exaggerates differences between layers. The slab's free faces can set its gap. The melt's height is fixed by an assumed volume for each oxide, which the added thickness mostly repeats.", "note": "This is one small glass. Its step scatters from glass to glass by 0.6 to 1.2 V, depending on the layer, so only the mean of many is a prediction. A state's shares are as our DFT code divides it among the atoms, and another division would give other shares.", "caution": "Some of these results are doubtful; see the notes after them.", "zero_of_the_shifts": "The blank only adds HfO₂ to HfO₂, which should shift nothing, yet its vacuum step lies 0.26 ± 0.05 V from that of the stack with no layer, for an unknown cause. So the zero of these shifts is unsure by about that much, and those from the blank were mostly more negative than the measured ones.", "threshold_shift_of_all_cells_V": {"mean": -0.348, "standard_error": 0.06, "cells": 125, "mean_from_the_stack_with_no_layer": -0.085}, "r2SCAN": {"vacuum_step_hafnia_less_silica_eV": -1.233, "slab_gap_eV": 3.896, "highest_filled_state_shares": {"O": 0.94, "Si": 0.0, "Hf": 0.02, "Zr": 0.02, "Tb": 0.02}, "lowest_empty_state_shares": {"O": 0.39, "Si": 0.0, "Hf": 0.61, "Zr": 0.0, "Tb": 0.0}, "threshold_shift_V": -0.119, "largest_force_left_eV_per_angstrom": 0.096, "dopants": {"Tb": {"effective_coordination_number": 5.95, "oxygen_bond_angstrom": 2.32, "share_of_its_oxygens_on_Si": 0.21, "share_of_its_oxygens_on_Hf": 0.53}, "Zr": {"effective_coordination_number": 5.29, "oxygen_bond_angstrom": 2.091, "share_of_its_oxygens_on_Si": 0.22, "share_of_its_oxygens_on_Hf": 0.5}}, "Si_O_Si_bridges": 45, "oxygens_on_one_Si": 6, "O_O_bonds": 0}, "structure_from_the_learned_potentials": {"cell_angstrom": [10.5, 10.5, 29.0], "elements": "O O O O Si O O Si O Si O Si O O O O O Si Si O O Si Si Si O Si O O O Si O O O Si Si O O O Si O Si O O Si O Si O O Si O O O O O Si O O O O O O Si O Si Si O O O Si O O Si O O Hf O O O O O Hf O Hf Hf O O O Hf Hf O Hf Hf O O Hf Hf O O O O O O O O O Hf O O Hf Hf O O O O O O O Hf O O O Hf Hf Hf O Hf Hf O O O Hf O O O Hf O O O Hf O Hf O Hf O O Zr Zr O Tb O O O Zr O O O O Tb O Zr Tb O O O O Tb", "tags": "1110101011001110101010100111111101010000011100000000000110011100111100011122121222121121222221111111221212212122121121211121112222122112211121221111111111111111111111", "positions_angstrom": [[2.665, 5.588, 11.78], [7.692, 8.42, 9.637], [9.672, 1.411, 12.049], [5.884, 2.443, 5.538], [0.751, 1.308, 11.752], [0.564, 1.267, 5.453], [7.158, 1.693, 12.252], [8.22, 1.629, 8.338], [8.676, 6.351, 9.867], [3.043, 5.935, 10.244], [4.979, 0.571, 7.303], [3.121, 4.092, 7.72], [7.11, 9.279, 15.028], [0.497, 8.985, 9.811], [1.384, 7.833, 12.216], [8.508, 2.124, 5.298], [9.389, 8.392, 11.731], [9.2, 8.319, 5.915], [1.662, 8.239, 8.998], [8.0, 7.351, 5.309], [5.613, 0.985, 9.797], [5.835, 0.018, 8.556], [8.173, 7.579, 10.951], [1.862, 1.843, 8.815], [3.276, 1.653, 5.669], [4.34, 8.0, 9.011], [8.39, 2.122, 9.876], [3.307, 4.745, 9.199], [0.144, 5.523, 12.523], [1.557, 6.271, 12.771], [8.74, 3.801, 12.033], [1.768, 6.735, 9.592], [7.012, 6.582, 7.586], [9.455, 4.654, 13.211], [3.934, 6.487, 6.207], [3.07, 8.973, 9.309], [9.583, 1.3, 7.534], [5.411, 6.386, 5.513], [4.66, 1.943, 6.487], [0.157, 7.94, 5.266], [6.974, 6.236, 5.985], [0.955, 10.18, 12.118], [3.225, 1.891, 9.715], [8.448, 2.287, 11.494], [1.915, 0.639, 7.723], [9.534, 1.0, 5.931], [1.792, 3.168, 7.852], [2.84, 7.321, 5.348], [8.152, 7.243, 8.546], [7.395, 0.229, 8.15], [2.162, 9.77, 5.462], [4.149, 7.168, 7.649], [7.429, 4.682, 5.666], [3.195, 5.057, 6.432], [1.643, 8.293, 5.845], [4.547, 0.842, 12.095], [4.364, 6.912, 10.213], [9.048, 9.944, 5.664], [7.467, 2.858, 7.58], [7.234, 7.369, 12.226], [5.076, 3.048, 11.456], [5.621, 2.008, 12.656], [4.41, 3.12, 7.577], [1.981, 0.748, 6.078], [4.474, 1.709, 10.672], [0.854, 1.616, 10.108], [5.547, 8.98, 8.783], [1.65, 2.022, 12.853], [7.337, 3.072, 5.972], [9.196, 7.953, 7.518], [1.437, 8.235, 7.442], [0.389, 8.838, 11.404], [3.96, 1.988, 16.32], [0.312, 8.556, 19.996], [2.178, 0.482, 23.306], [0.426, 6.88, 23.731], [2.326, 3.424, 18.159], [2.182, 9.728, 21.722], [7.471, 0.716, 19.483], [5.679, 9.736, 21.719], [9.178, 0.483, 23.304], [5.679, 7.209, 21.92], [9.177, 10.063, 19.51], [5.678, 0.485, 23.303], [7.253, 3.733, 16.312], [8.77, 6.275, 18.725], [5.678, 1.959, 21.913], [7.475, 2.1, 17.766], [7.43, 8.322, 22.202], [7.429, 4.44, 23.676], [5.678, 5.735, 23.307], [0.43, 3.068, 22.204], [3.93, 4.439, 23.679], [0.413, 0.578, 19.756], [7.351, 7.52, 17.987], [0.576, 2.084, 18.177], [5.566, 0.725, 17.851], [3.929, 3.268, 20.112], [5.533, 8.586, 17.836], [0.439, 3.277, 19.994], [0.429, 4.438, 23.676], [9.179, 7.204, 21.91], [2.181, 0.797, 18.03], [7.432, 6.882, 23.729], [6.023, 6.159, 18.591], [7.43, 3.072, 22.202], [2.179, 7.201, 21.916], [9.145, 8.82, 17.715], [3.928, 8.32, 22.206], [9.285, 4.576, 19.64], [7.429, 9.69, 23.677], [0.427, 9.688, 23.673], [7.444, 3.657, 20.008], [2.179, 1.951, 21.915], [3.937, 0.515, 19.836], [3.973, 8.514, 19.994], [3.927, 6.881, 23.734], [5.573, 4.535, 19.644], [9.18, 1.954, 21.915], [0.444, 5.82, 19.894], [2.082, 6.062, 18.092], [2.184, 4.708, 19.662], [3.928, 3.071, 22.204], [3.964, 7.083, 18.227], [3.899, 5.795, 19.805], [2.159, 9.867, 19.533], [2.178, 5.731, 23.308], [5.678, 4.487, 21.721], [3.928, 1.631, 23.73], [3.93, 9.689, 23.68], [3.882, 1.948, 18.386], [7.428, 1.632, 23.728], [9.176, 9.732, 21.719], [0.995, 2.661, 16.254], [5.658, 9.914, 19.491], [9.18, 4.481, 21.718], [0.429, 1.629, 23.734], [5.548, 3.269, 18.08], [0.378, 7.187, 18.382], [7.415, 8.621, 19.893], [9.178, 5.734, 23.302], [4.094, 5.784, 16.617], [0.43, 8.317, 22.202], [2.181, 4.48, 21.723], [7.51, 1.048, 16.099], [7.953, 7.692, 14.183], [8.813, 4.934, 16.013], [5.507, 2.194, 14.227], [5.336, 0.303, 15.617], [9.68, 8.482, 14.689], [3.034, 3.754, 14.732], [9.262, 3.47, 17.922], [2.229, 1.896, 14.908], [1.893, 6.598, 14.312], [9.392, 0.89, 17.751], [8.352, 5.612, 13.971], [10.438, 6.017, 16.699], [5.029, 3.888, 15.803], [0.309, 0.229, 15.239], [9.052, 10.161, 15.96], [1.453, 9.104, 14.369], [7.654, 6.751, 16.106], [3.133, 10.399, 14.825], [2.112, 8.472, 18.039], [9.997, 3.983, 14.585], [1.895, 5.033, 16.041]]}, "structure_after_r2SCAN": {"cell_angstrom": [10.5, 10.5, 29.0], "elements": "O O O O Si O O Si O Si O Si O O O O O Si Si O O Si Si Si O Si O O O Si O O O Si Si O O O Si O Si O O Si O Si O O Si O O O O O Si O O O O O O Si O Si Si O O O Si O O Si O O Hf O O O O O Hf O Hf Hf O O O Hf Hf O Hf Hf O O Hf Hf O O O O O O O O O Hf O O Hf Hf O O O O O O O Hf O O O Hf Hf Hf O Hf Hf O O O Hf O O O Hf O O O Hf O Hf O Hf O O Zr Zr O Tb O O O Zr O O O O Tb O Zr Tb O O O O Tb", "tags": "1110101011001110101010100111111101010000011100000000000110011100111100011122121222121121222221111111221212212122121121211121112222122112211121221111111111111111111111", "positions_angstrom": [[2.73, 5.549, 11.746], [7.699, 8.443, 9.598], [9.67, 1.396, 12.039], [5.884, 2.443, 5.538], [0.72, 1.208, 11.657], [0.564, 1.267, 5.453], [7.168, 1.578, 12.195], [8.22, 1.629, 8.338], [8.605, 6.324, 9.857], [3.09, 5.906, 10.218], [4.979, 0.571, 7.303], [3.121, 4.092, 7.72], [7.071, 9.291, 14.822], [0.379, 8.82, 9.786], [1.327, 7.736, 12.143], [8.508, 2.124, 5.298], [9.293, 8.257, 11.767], [9.2, 8.319, 5.915], [1.625, 8.178, 8.999], [8.0, 7.351, 5.309], [5.615, 1.037, 9.747], [5.835, 0.018, 8.556], [8.063, 7.545, 10.903], [1.862, 1.843, 8.815], [3.276, 1.653, 5.669], [4.307, 8.006, 9.015], [8.404, 2.095, 9.857], [3.363, 4.713, 9.193], [0.2, 5.36, 12.327], [1.551, 6.174, 12.673], [8.656, 3.772, 11.918], [1.796, 6.662, 9.546], [7.012, 6.582, 7.586], [9.446, 4.623, 13.038], [3.934, 6.487, 6.207], [3.012, 8.94, 9.344], [9.583, 1.3, 7.534], [5.411, 6.386, 5.513], [4.66, 1.943, 6.487], [0.157, 7.94, 5.266], [6.974, 6.236, 5.985], [0.853, 10.082, 12.036], [3.195, 1.908, 9.728], [8.436, 2.234, 11.461], [1.915, 0.639, 7.723], [9.534, 1.0, 5.931], [1.792, 3.168, 7.852], [2.84, 7.321, 5.348], [8.152, 7.243, 8.546], [7.395, 0.229, 8.15], [2.162, 9.77, 5.462], [4.149, 7.168, 7.649], [7.429, 4.682, 5.666], [3.195, 5.057, 6.432], [1.643, 8.293, 5.845], [4.557, 0.783, 12.011], [4.382, 6.907, 10.198], [9.048, 9.944, 5.664], [7.467, 2.858, 7.58], [7.023, 7.384, 12.086], [5.099, 3.016, 11.423], [5.636, 1.93, 12.574], [4.41, 3.12, 7.577], [1.981, 0.748, 6.078], [4.464, 1.707, 10.637], [0.804, 1.533, 10.031], [5.507, 9.0, 8.826], [1.711, 1.911, 12.662], [7.337, 3.072, 5.972], [9.196, 7.953, 7.518], [1.437, 8.235, 7.442], [0.291, 8.722, 11.384], [3.84, 1.94, 16.05], [0.199, 8.526, 19.654], [2.034, 0.43, 22.942], [0.281, 6.829, 23.366], [2.21, 3.462, 17.826], [2.037, 9.677, 21.358], [7.35, 0.675, 19.217], [5.534, 9.684, 21.354], [9.033, 0.431, 22.94], [5.534, 7.157, 21.555], [9.05, 10.047, 19.202], [5.534, 0.434, 22.939], [7.148, 3.725, 16.048], [8.583, 6.218, 18.315], [5.534, 1.907, 21.549], [7.356, 2.119, 17.469], [7.285, 8.271, 21.838], [7.284, 4.388, 23.311], [5.533, 5.683, 22.943], [0.285, 3.016, 21.84], [3.785, 4.388, 23.315], [0.294, 0.547, 19.443], [7.206, 7.54, 17.64], [0.443, 2.069, 17.874], [5.485, 0.783, 17.605], [3.8, 3.258, 19.772], [5.396, 8.645, 17.445], [0.304, 3.261, 19.656], [0.284, 4.386, 23.312], [9.034, 7.152, 21.546], [2.061, 0.808, 17.727], [7.287, 6.831, 23.365], [5.871, 6.209, 18.278], [7.285, 3.021, 21.838], [2.034, 7.149, 21.552], [9.015, 8.822, 17.415], [3.783, 8.269, 21.842], [9.145, 4.565, 19.287], [7.284, 9.639, 23.313], [0.282, 9.636, 23.309], [7.303, 3.62, 19.612], [2.034, 1.9, 21.551], [3.804, 0.482, 19.516], [3.8, 8.481, 19.613], [3.782, 6.829, 23.37], [5.432, 4.544, 19.288], [9.035, 1.902, 21.551], [0.272, 5.808, 19.528], [1.962, 6.116, 17.81], [2.04, 4.728, 19.331], [3.783, 3.02, 21.84], [3.849, 7.066, 17.878], [3.771, 5.778, 19.468], [2.022, 9.838, 19.167], [2.033, 5.68, 22.944], [5.533, 4.435, 21.356], [3.783, 1.58, 23.366], [3.785, 9.638, 23.315], [3.752, 1.945, 18.09], [7.283, 1.581, 23.364], [9.031, 9.68, 21.355], [0.887, 2.614, 15.983], [5.534, 9.911, 19.169], [9.035, 4.429, 21.354], [0.284, 1.578, 23.37], [5.371, 3.309, 17.73], [0.238, 7.199, 18.022], [7.266, 8.576, 19.548], [9.034, 5.682, 22.938], [3.968, 5.771, 16.32], [0.285, 8.266, 21.837], [2.036, 4.428, 21.359], [7.42, 1.055, 15.835], [7.901, 7.718, 13.952], [8.682, 4.952, 15.785], [5.493, 2.122, 14.124], [5.249, 0.178, 15.432], [9.623, 8.485, 14.55], [2.907, 3.669, 14.461], [9.189, 3.489, 17.571], [2.163, 1.775, 14.708], [1.82, 6.505, 14.212], [9.255, 0.901, 17.487], [8.405, 5.683, 13.716], [10.322, 6.037, 16.382], [4.9, 3.875, 15.498], [0.301, 0.213, 15.045], [8.986, 10.197, 15.69], [1.432, 8.95, 14.362], [7.48, 6.726, 15.783], [3.092, 10.298, 14.65], [1.902, 8.528, 17.574], [9.891, 3.935, 14.427], [1.739, 4.877, 15.841]]}, "notes_on_the_results": {"known_limit": "Where our DFT code holds a lanthanide's 4f shell in the core, it uses pslibrary's PAW files with an added f projector. That projector was set by agreement with VASP, so a repeat in VASP isn't wholly independent. "}, "run_times": ["melt and quench of 2 cells with the learned potential PET-MAD, 64 runs (166 atoms): 2,493 to 5,575 s each on 4 vCPUs (AMD EPYC, Intel Xeon).", "r²SCAN relaxation in our DFT code, 127 runs (166 atoms): 112 to 939 s each on 16 vCPUs (AMD EPYC, Intel Xeon).", "HSE06 single point in our DFT code, 4 runs (166 atoms): 434 to 899 s each on 16 vCPUs (AMD EPYC, Intel Xeon)."]}